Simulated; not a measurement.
{"material": "amorphous In₅₅Zn₄₅ oxide", "family": "amorphous oxide semiconductors", "design": {"base": "In", "second": "Zn", "second_percent": 45, "third": null, "third_percent": 0, "fourth": null, "fourth_percent": 0}, "nominal_atomic_percent": {"In": 24.18, "O": 56.04, "Zn": 19.78}, "method": "One cell of this glass, which learned potentials quenched from the melt and DFT then relaxed. One cell's values scatter about the glass's. Springs kept the hot anions from pairing. So fast a quench leaves more disorder than a real glass has, and the composition may really crystallise or unmix. VASP then calculated the cells in r²SCAN+rVV10 at one k-point, without spin. A cell counts as relaxed if no force is over 0.15 eV/Å. A learned potential proposes how the ions follow a strain or a field, and directions in which it slides are pinned. That can leave one cell's modulus a fifth too high. The moduli are Voigt's averages, an upper bound. Neighbours are counted within 1.32 times the cation's usual distance to its three nearest anions, and their means are over the cations. The mean bond length averages each kind of bond's median. The formation energy is from the elements' crystals and molecules, whose runs had their own cutoff and k-meshes, with no correction. The electrons' responses are plain r²SCAN's. The spectrum is of independent electrons on a finer mesh, with the empty bands raised by HSE06's shift. Tauc's line is fitted where α is 30,000 to 200,000 per cm, and no gap is given where it ends well below the cells' lowest transitions. The index is at 633 nm, from ε∞ in a finite field, with that spectrum's dispersion.", "check_against_measurements": {"summary": "Against measurements on dense films and bulk glasses of oxides and oxynitrides, this method's mean error, and its root-mean-square error in a change, were: density 1% low and 5% (45 cases); Young's modulus 18% low and 21% (29 cases); index 1% high and 3% (34 cases); dielectric constant κ 3% low and 37% (76 cases); Tauc gap 13% low and 23% (31 cases, and 1 with no value). Over amorphous materials of all sorts, they were 1% high and 2% for 50 bond lengths, and 1% high and 13% for 53 coordination numbers. No formation energy or thermal conductivity was compared.", "properties": {"density": {"bar": "met", "least_change_taken_as_resolved": "12%"}, "Young's modulus": {"bar": "missed, with an error in a change of 21% (23% among films), against a bar of 11% and 64% for predicting no change", "least_change_taken_as_resolved": "26%"}, "refractive index": {"bar": "missed, with an error in a change of 4.1% among films, against a bar of 3.5% and 19% for predicting no change", "least_change_taken_as_resolved": "7%"}, "dielectric constant κ": {"bar": "missed, with an error in a change of 37% (45% among films), against a bar of 15% and 90% for predicting no change", "least_change_taken_as_resolved": "57%"}, "mean bond length": {"bar": "missed, with an error in a change of 2.7% among films, against a bar of 2% and 22% for predicting no change", "least_change_taken_as_resolved": "4%"}, "mean coordination number": {"bar": "missed, with an error in a change of 13% (15% among films), against a bar of 10% and 69% for predicting no change", "least_change_taken_as_resolved": "17%"}}}, "atoms_in_the_cell": {"In": 24, "O": 56, "Zn": 20}, "density_g_per_cm3": 6.46, "youngs_modulus_gpa": 100.204, "mean_coordination": 4.909, "mean_bond_length_angstrom": 2.095, "formation_energy_ev_per_atom": -1.668, "bulk_modulus_gpa": 99.852, "shear_modulus_gpa": 37.593, "failures": [], "structure_from_the_learned_potential": {"cubic_cell_side_angstrom": 10.871, "positions_angstrom": {"In": [[0.684, 5.004, 5.512], [9.247, 10.256, 4.309], [8.77, 5.122, 7.932], [9.285, 2.535, 5.804], [2.417, 7.493, 1.337], [5.775, 2.905, 7.779], [7.899, 8.254, 9.709], [2.79, 4.251, 10.715], [6.622, 5.309, 5.307], [10.32, 6.496, 0.332], [3.369, 6.79, 4.545], [5.336, 4.994, 2.097], [5.438, 2.381, 0.2], [7.89, 7.551, 2.379], [1.604, 1.545, 5.814], [3.281, 9.048, 7.002], [2.994, 1.506, 8.753], [5.317, 10.322, 9.692], [9.035, 7.76, 6.292], [7.852, 0.016, 1.22], [8.488, 2.136, 9.297], [7.48, 10.742, 7.311], [1.949, 9.948, 3.65], [0.22, 10.013, 8.524]], "O": [[8.502, 1.438, 4.199], [0.31, 0.484, 4.493], [1.368, 8.528, 7.604], [2.162, 3.065, 4.184], [4.676, 5.282, 4.058], [6.092, 6.914, 1.65], [1.204, 0.79, 7.799], [6.488, 9.225, 8.289], [8.021, 4.026, 6.262], [9.283, 0.824, 10.646], [9.625, 10.651, 2.289], [9.26, 9.059, 8.196], [0.346, 3.179, 6.566], [1.417, 5.973, 3.669], [9.947, 3.718, 9.281], [3.986, 0.842, 10.577], [0.944, 10.369, 10.562], [3.382, 2.295, 6.732], [10.264, 6.081, 6.782], [6.468, 1.386, 1.749], [3.998, 10.595, 8.112], [0.962, 5.007, 0.97], [6.864, 9.366, 2.948], [7.3, 3.859, 8.87], [6.194, 1.293, 6.519], [10.272, 3.812, 4.112], [1.086, 7.541, 10.523], [2.439, 0.466, 2.237], [1.53, 2.571, 10.047], [2.007, 5.064, 8.84], [7.838, 9.531, 5.669], [6.246, 6.887, 9.575], [6.505, 1.293, 9.385], [8.826, 6.233, 9.798], [2.547, 5.706, 6.106], [7.026, 4.142, 3.495], [6.688, 9.519, 0.172], [7.42, 6.608, 7.051], [9.521, 6.177, 2.324], [4.809, 2.11, 4.16], [4.29, 3.281, 9.327], [3.908, 8.879, 0.374], [3.703, 5.989, 0.657], [3.822, 7.267, 8.35], [7.571, 7.001, 4.423], [9.055, 1.209, 7.462], [0.893, 8.616, 2.323], [5.104, 4.542, 6.645], [6.571, 4.085, 0.699], [10.253, 8.467, 4.737], [2.962, 10.535, 5.396], [0.09, 2.557, 1.652], [9.112, 8.322, 0.676], [4.799, 8.02, 5.8], [3.909, 3.363, 1.468], [3.459, 8.306, 3.105]], "Zn": [[0.823, 3.513, 8.391], [5.327, 8.748, 1.788], [0.339, 1.235, 0.235], [3.361, 2.044, 2.829], [10.855, 7.23, 3.435], [3.619, 5.306, 7.682], [1.08, 4.07, 2.804], [3.881, 3.687, 5.133], [10.713, 3.683, 0.125], [8.8, 4.605, 3.22], [1.673, 6.995, 8.713], [6.333, 8.603, 4.721], [6.995, 5.293, 10.246], [4.52, 0.901, 5.687], [10.252, 1.649, 3.113], [4.52, 7.216, 10.244], [6.658, 2.167, 3.527], [10.634, 9.504, 0.996], [5.762, 7.429, 7.643], [2.762, 10.505, 0.555]]}}, "structure_relaxed_by_dft": {"cubic_cell_side_angstrom": 10.843, "positions_angstrom": {"In": [[0.696, 4.996, 5.491], [9.201, 10.23, 4.291], [8.741, 5.103, 7.918], [9.267, 2.523, 5.787], [2.402, 7.444, 1.341], [5.758, 2.902, 7.741], [7.863, 8.216, 9.681], [2.787, 4.239, 10.682], [6.616, 5.308, 5.291], [10.3, 6.508, 0.322], [3.369, 6.792, 4.524], [5.326, 4.968, 2.098], [5.431, 2.361, 0.196], [7.875, 7.543, 2.368], [1.608, 1.547, 5.797], [3.25, 9.016, 6.983], [2.992, 1.493, 8.737], [5.286, 10.264, 9.675], [9.028, 7.751, 6.283], [7.833, 0.001, 1.211], [8.47, 2.13, 9.283], [7.461, 10.709, 7.326], [1.901, 9.912, 3.649], [0.204, 10.008, 8.501]], "O": [[8.477, 1.442, 4.174], [0.289, 0.492, 4.502], [1.325, 8.521, 7.559], [2.164, 3.065, 4.19], [4.662, 5.269, 4.06], [6.072, 6.89, 1.683], [1.216, 0.788, 7.77], [6.456, 9.179, 8.268], [7.982, 3.997, 6.259], [9.273, 0.83, 10.632], [9.605, 10.621, 2.285], [9.22, 9.054, 8.184], [0.352, 3.175, 6.544], [1.45, 5.969, 3.625], [9.92, 3.708, 9.256], [3.979, 0.828, 10.557], [0.952, 10.345, 10.513], [3.392, 2.302, 6.728], [10.243, 6.065, 6.772], [6.444, 1.364, 1.745], [3.998, 10.57, 8.066], [0.97, 5.02, 0.948], [6.86, 9.357, 2.954], [7.273, 3.836, 8.856], [6.197, 1.288, 6.487], [10.25, 3.825, 4.108], [1.099, 7.531, 10.478], [2.38, 0.464, 2.235], [1.539, 2.561, 10.023], [2.006, 5.044, 8.811], [7.826, 9.509, 5.672], [6.215, 6.849, 9.55], [6.505, 1.244, 9.348], [8.803, 6.217, 9.774], [2.496, 5.806, 6.113], [6.998, 4.127, 3.495], [6.664, 9.471, 0.182], [7.412, 6.588, 7.03], [9.502, 6.162, 2.299], [4.793, 2.068, 4.148], [4.301, 3.266, 9.319], [3.887, 8.846, 0.36], [3.707, 5.964, 0.657], [3.794, 7.266, 8.312], [7.591, 6.989, 4.412], [9.049, 1.204, 7.451], [0.884, 8.581, 2.308], [5.092, 4.557, 6.627], [6.582, 4.045, 0.72], [10.256, 8.463, 4.732], [2.934, 10.5, 5.379], [0.1, 2.572, 1.65], [9.083, 8.317, 0.67], [4.787, 8.011, 5.775], [3.896, 3.35, 1.469], [3.459, 8.306, 3.083]], "Zn": [[0.823, 3.489, 8.368], [5.286, 8.719, 1.804], [0.371, 1.241, 0.239], [3.343, 2.025, 2.814], [10.82, 7.199, 3.435], [3.595, 5.301, 7.639], [1.09, 4.068, 2.787], [3.908, 3.657, 5.106], [10.666, 3.693, 0.133], [8.773, 4.603, 3.209], [1.632, 6.97, 8.654], [6.323, 8.595, 4.72], [6.961, 5.262, 10.229], [4.51, 0.863, 5.692], [10.226, 1.651, 3.096], [4.483, 7.198, 10.193], [6.648, 2.142, 3.531], [10.614, 9.498, 0.98], [5.74, 7.396, 7.606], [2.752, 10.465, 0.565]]}}, "run_times": ["melt and quench on the learned potential PET-MAD-S 1.6, 6 runs (98 to 100 atoms): 5,509 to 9,706 s each on 4 vCPUs (AMD EPYC, Intel Xeon).", "r²SCAN+rVV10 relaxation in VASP, 6 runs (98 to 100 atoms): 1,051 to 4,420 s each on 16 vCPUs (AMD EPYC).", "r²SCAN response to a field in VASP, 4 runs (98 to 100 atoms): 3,193 to 4,821 s each on 16 vCPUs (AMD EPYC).", "r²SCAN+rVV10 force constants in VASP, 4 runs (98 to 100 atoms): 1,551 to 1,962 s each on 16 vCPUs (AMD EPYC, Intel Xeon).", "r²SCAN+rVV10 elastic constants in VASP, 6 runs (98 to 100 atoms): 2,269 to 5,732 s each on 16 vCPUs (AMD EPYC, Intel Xeon).", "HSE06 levels in VASP, 4 runs (98 to 100 atoms): 286 to 470 s each on 16 vCPUs (AMD EPYC).", "r²SCAN optical spectrum in VASP, 4 runs (98 to 100 atoms): 1,466 to 2,830 s each on 16 vCPUs (AMD EPYC)."]}